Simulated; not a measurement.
{"material": "amorphous SiO₂/largely crystalline HfO₂ with an oxide layer of 50% Dy and 50% Ta", "family": "dipole layers between amorphous silica and largely crystalline hafnia", "design": {"dopant": "Ta", "codopant": "Dy", "share": 50}, "added_cations_1e14_per_cm2": {"Dy": 3.63, "Ta": 3.63}, "method": "Learned potentials made this structure. NEP89 quenched the two films, and PET-MAD relaxed them, and then, with every mass set to 25 u, melted the middle of the stack at 5000 K, held it at 3200 K for 4.5 ps, cooled it to 1400 K in 9 ps and then to 100 K, and relaxed it. r²SCAN in our DFT code at 500 eV (PAW, Γ point, dipole correction) then relaxed it for up to 12 steps, towards 0.12 eV/Å. Atoms tagged 0 stayed where the potentials put them, and those tagged 2 moved as one body. The undoped stacks' and crystalline oxides' values were calculated beforehand in our DFT code, with the same PAW files. A threshold shift is the vacuum step of a blank, which is the same stack with a layer of HfO₂, less this stack's. The learned potential is poor for open 4f shells, so it melted Y in place of Dy, and only the DFT relaxation tells the two apart. There Dy is trivalent, with its 4f electrons held in the core, so their levels are left out of the gap.", "check_against_measurements": "This method missed its check: for six elements, differences between mean shifts were 0.32 V off, where 0.25 was allowed and predicting no change gives 0.44. That supports a large change's direction, and not its size. The other quantities are unchecked. Measured with Dy alone, in other stacks: about −0.25 V from a 1 nm cap, of which an unknown share reached the interface (Van Elshocht et al., Journal of Vacuum Science and Technology B 27, 209, 2009).", "limits": "There is no silicon channel, gate metal or fixed charge, and the layer was put at the interface by hand. The potentials have no explicit long-range electrostatics. PET-MAD's energies favour large dipoles more than r²SCAN's do, so it probably exaggerates differences between layers. The slab's free faces can set its gap. The melt's height is fixed by an assumed volume for each oxide, which the added thickness mostly repeats.", "note": "This is one small glass. Its step scatters from glass to glass by 0.6 to 1.2 V, depending on the layer, so only the mean of many is a prediction. A state's shares are as our DFT code divides it among the atoms, and another division would give other shares.", "caution": "Some of these results are doubtful; see the notes after them.", "zero_of_the_shifts": "The blank only adds HfO₂ to HfO₂, which should shift nothing, yet its vacuum step lies 0.26 ± 0.05 V from that of the stack with no layer, for an unknown cause. So the zero of these shifts is unsure by about that much, and those from the blank were mostly more negative than the measured ones. This layer's mean shift is negative from the blank and positive from the stack with no layer, so the calculation doesn't show which way it moves a threshold.", "threshold_shift_of_all_cells_V": {"mean": -0.116, "standard_error": 0.074, "cells": 128, "mean_from_the_stack_with_no_layer": 0.149}, "r2SCAN": {"vacuum_step_hafnia_less_silica_eV": -1.47, "slab_gap_eV": 3.981, "highest_filled_state_shares": {"O": 0.96, "Si": 0.03, "Hf": 0.0, "Ta": 0.0, "Dy": 0.01}, "lowest_empty_state_shares": {"O": 0.39, "Si": 0.0, "Hf": 0.61, "Ta": 0.0, "Dy": 0.0}, "threshold_shift_V": -0.916, "largest_force_left_eV_per_angstrom": 0.772, "dopants": {"Dy": {"effective_coordination_number": 4.95, "oxygen_bond_angstrom": 2.24, "share_of_its_oxygens_on_Si": 0.48, "share_of_its_oxygens_on_Hf": 0.29}, "Ta": {"effective_coordination_number": 4.62, "oxygen_bond_angstrom": 1.907, "share_of_its_oxygens_on_Si": 0.47, "share_of_its_oxygens_on_Hf": 0.26}}, "Si_O_Si_bridges": 38, "oxygens_on_one_Si": 19, "O_O_bonds": 0}, "structure_from_the_learned_potentials": {"cell_angstrom": [10.5, 10.5, 30.0], "elements": "O Si Si Si O O O Si O O O Si Si O Si O Si Si Si O Si O O Si O O O Si Si O O O O O Si O O Si O O Si O O O O Si O O Si O O O O Si O Si O O O Si Si O O Si O O O O O O O O Hf O O Hf O O O O Hf O O Hf Hf O Hf O O O Hf O Hf O O O O O Hf O Hf O O O Hf O O Hf O O Hf Hf O O Hf O O O O Hf Hf O O O O Hf O Hf O O Hf O O O Hf O O O Hf O Hf O O Hf Ta O O O O Dy O O Ta Dy O O Dy O O Ta O O Ta O O O Dy O", "tags": "111000111110010001101110010110011100010110000011001010110000011100100001212122111212211222111112212121112212111121222211221111222212112222221121111111111111111111111111", "positions_angstrom": [[5.882, 0.924, 13.612], [5.253, 1.906, 14.786], [6.333, 7.501, 9.491], [1.159, 3.825, 6.259], [6.919, 7.622, 6.275], [6.469, 1.469, 6.496], [10.032, 4.324, 10.256], [8.825, 3.604, 11.084], [1.554, 6.187, 12.004], [7.481, 10.426, 11.281], [8.96, 0.947, 13.213], [8.874, 3.632, 6.584], [10.361, 4.846, 8.76], [4.382, 5.358, 14.708], [3.841, 4.795, 6.063], [1.033, 4.197, 7.846], [7.846, 0.888, 7.174], [7.486, 1.154, 10.274], [4.01, 9.327, 10.409], [4.77, 3.497, 5.664], [7.392, 6.959, 12.333], [0.969, 0.173, 11.14], [4.209, 6.121, 12.092], [8.081, 8.376, 7.159], [1.217, 0.791, 8.496], [7.308, 4.168, 10.904], [1.856, 8.238, 7.677], [5.042, 5.334, 13.25], [0.719, 10.339, 9.665], [8.982, 2.022, 6.878], [10.392, 9.069, 9.128], [5.295, 3.822, 12.559], [5.454, 8.68, 10.136], [8.925, 6.604, 12.436], [2.26, 1.358, 7.393], [3.602, 4.779, 7.662], [3.718, 9.927, 8.886], [9.762, 2.288, 13.683], [2.317, 4.683, 5.47], [8.8, 2.077, 10.56], [5.789, 3.504, 11.046], [7.567, 8.204, 8.718], [1.594, 2.268, 6.244], [10.159, 4.002, 5.633], [4.715, 6.122, 5.741], [6.066, 3.047, 6.547], [7.722, 9.954, 15.062], [6.113, 1.968, 10.604], [0.318, 7.854, 8.152], [0.245, 6.421, 8.926], [2.981, 8.083, 10.733], [8.157, 9.908, 6.617], [2.97, 7.982, 13.372], [4.162, 3.597, 8.604], [9.322, 3.584, 12.661], [7.942, 9.698, 16.622], [7.372, 3.883, 6.023], [3.384, 2.216, 8.205], [7.768, 0.681, 8.759], [3.17, 9.232, 7.51], [5.41, 7.195, 6.751], [4.435, 3.905, 10.166], [6.877, 6.734, 10.783], [2.88, 7.051, 12.024], [5.585, 6.609, 8.266], [2.811, 0.039, 6.617], [0.867, 2.215, 13.569], [9.612, 7.793, 7.031], [8.996, 4.578, 7.907], [4.389, 8.449, 6.819], [5.712, 3.369, 8.119], [6.524, 5.999, 13.324], [4.292, 10.402, 24.101], [3.823, 1.728, 20.511], [5.764, 10.403, 22.716], [4.016, 10.3, 20.426], [2.999, 8.659, 24.473], [8.284, 6.901, 22.522], [0.578, 3.188, 18.691], [8.087, 7.094, 19.584], [4.596, 9.907, 17.153], [8.288, 3.402, 22.523], [3.046, 7.172, 18.61], [4.292, 3.402, 24.104], [6.876, 5.155, 23.007], [5.378, 8.624, 20.697], [4.908, 3.376, 20.714], [5.759, 6.903, 22.714], [0.193, 1.652, 24.524], [0.192, 8.653, 24.526], [10.184, 1.761, 17.716], [9.169, 2.688, 15.14], [10.417, 3.418, 20.48], [0.74, 1.597, 21.046], [3.691, 2.335, 14.369], [3.039, 10.403, 22.515], [5.44, 8.651, 24.529], [0.038, 8.648, 20.689], [9.544, 3.402, 24.104], [1.206, 1.995, 16.428], [1.626, 5.156, 23.002], [6.062, 3.298, 18.995], [4.988, 0.968, 16.1], [6.429, 4.998, 20.961], [1.629, 1.654, 23.0], [0.508, 6.905, 22.711], [6.55, 1.752, 20.98], [6.879, 1.652, 23.009], [5.59, 0.074, 18.932], [1.389, 8.488, 16.862], [6.796, 8.556, 19.244], [9.922, 6.643, 20.515], [5.764, 3.403, 22.717], [8.985, 4.812, 19.951], [1.628, 8.655, 22.999], [0.513, 10.404, 22.71], [0.19, 5.154, 24.526], [5.437, 5.154, 24.53], [3.157, 10.027, 18.55], [7.146, 1.523, 19.123], [9.542, 6.903, 24.103], [8.29, 10.396, 22.523], [9.057, 1.861, 19.751], [8.983, 5.388, 15.505], [3.811, 4.974, 20.374], [9.885, 0.072, 20.613], [3.037, 3.405, 22.519], [9.547, 10.4, 24.103], [8.25, 5.155, 24.477], [8.253, 1.655, 24.478], [1.508, 8.64, 18.884], [2.997, 5.158, 24.473], [0.293, 6.941, 18.773], [8.437, 3.23, 17.614], [6.877, 8.653, 23.007], [3.032, 6.912, 22.517], [0.511, 3.405, 22.711], [3.0, 1.655, 24.472], [4.289, 6.904, 24.102], [5.44, 1.652, 24.529], [3.99, 6.919, 20.292], [0.838, 5.194, 20.969], [8.25, 8.652, 24.48], [7.139, 5.175, 19.137], [2.308, 3.26, 15.584], [0.293, 0.026, 18.764], [2.116, 10.229, 14.639], [0.669, 7.401, 14.68], [6.34, 3.052, 15.165], [0.049, 5.667, 13.377], [7.106, 8.491, 12.893], [6.668, 5.172, 17.023], [2.229, 8.468, 15.064], [4.484, 5.932, 16.838], [3.878, 10.469, 11.5], [3.299, 4.063, 16.889], [10.22, 6.935, 16.618], [5.61, 6.704, 18.891], [2.654, 8.69, 20.688], [7.391, 10.328, 13.212], [1.265, 4.638, 15.04], [3.947, 8.278, 16.084], [7.86, 3.978, 16.002], [8.958, 8.547, 16.996], [8.227, 0.629, 17.376], [6.495, 9.029, 17.213], [2.419, 0.832, 12.816], [8.013, 9.983, 19.881]]}, "structure_after_r2SCAN": {"cell_angstrom": [10.5, 10.5, 30.0], "elements": "O Si Si Si O O O Si O O O Si Si O Si O Si Si Si O Si O O Si O O O Si Si O O O O O Si O O Si O O Si O O O O Si O O Si O O O O Si O Si O O O Si Si O O Si O O O O O O O O Hf O O Hf O O O O Hf O O Hf Hf O Hf O O O Hf O Hf O O O O O Hf O Hf O O O Hf O O Hf O O Hf Hf O O Hf O O O O Hf Hf O O O O Hf O Hf O O Hf O O O Hf O O O Hf O Hf O O Hf Ta O O O O Dy O O Ta Dy O O Dy O O Ta O O Ta O O O Dy O", "tags": "111000111110010001101110010110011100010110000011001010110000011100100001212122111212211222111112212121112212111121222211221111222212112222221121111111111111111111111111", "positions_angstrom": [[6.029, 0.487, 13.544], [5.298, 1.432, 14.675], [6.366, 7.439, 9.475], [1.159, 3.825, 6.259], [6.919, 7.622, 6.275], [6.469, 1.469, 6.496], [10.073, 4.228, 10.236], [8.884, 3.507, 11.108], [1.739, 5.962, 11.837], [7.481, 10.314, 11.202], [9.213, 0.574, 13.067], [8.874, 3.632, 6.584], [10.361, 4.846, 8.76], [4.414, 5.282, 14.615], [3.841, 4.795, 6.063], [1.033, 4.197, 7.846], [7.846, 0.888, 7.174], [7.472, 1.098, 10.272], [4.047, 9.252, 10.358], [4.77, 3.497, 5.664], [7.594, 6.626, 12.171], [1.038, 0.074, 11.135], [4.348, 6.234, 12.08], [8.081, 8.376, 7.159], [1.217, 0.791, 8.496], [7.352, 4.048, 10.976], [1.856, 8.238, 7.677], [5.108, 5.305, 13.185], [0.691, 10.349, 9.656], [8.982, 2.022, 6.878], [10.392, 9.069, 9.128], [5.281, 3.791, 12.527], [5.485, 8.582, 10.159], [9.026, 5.915, 12.19], [2.26, 1.358, 7.393], [3.602, 4.779, 7.662], [3.718, 9.927, 8.886], [9.908, 1.948, 13.615], [2.317, 4.683, 5.47], [8.801, 1.99, 10.556], [5.803, 3.439, 11.04], [7.567, 8.204, 8.718], [1.594, 2.268, 6.244], [10.159, 4.002, 5.633], [4.715, 6.122, 5.741], [6.066, 3.047, 6.547], [7.875, 9.51, 14.932], [6.099, 1.902, 10.612], [0.318, 7.854, 8.152], [0.245, 6.421, 8.926], [2.992, 7.996, 10.558], [8.157, 9.908, 6.617], [2.784, 8.077, 13.112], [4.162, 3.597, 8.604], [9.498, 3.275, 12.639], [7.994, 9.119, 16.479], [7.372, 3.883, 6.023], [3.384, 2.216, 8.205], [7.768, 0.681, 8.759], [3.17, 9.232, 7.51], [5.41, 7.195, 6.751], [4.476, 3.902, 10.154], [6.958, 6.556, 10.66], [2.934, 6.998, 11.866], [5.585, 6.609, 8.266], [2.811, 0.039, 6.617], [1.025, 1.888, 13.606], [9.612, 7.793, 7.031], [8.996, 4.578, 7.907], [4.389, 8.449, 6.819], [5.712, 3.369, 8.119], [6.608, 5.912, 13.254], [4.43, 9.723, 23.939], [3.891, 1.061, 20.383], [5.902, 9.724, 22.554], [4.093, 9.643, 20.276], [3.137, 7.981, 24.311], [8.422, 6.222, 22.36], [0.626, 2.552, 18.634], [8.149, 6.437, 19.412], [4.64, 9.416, 17.006], [8.426, 2.723, 22.361], [3.118, 6.526, 18.462], [4.43, 2.724, 23.942], [7.014, 4.476, 22.846], [5.459, 7.978, 20.533], [4.968, 2.721, 20.579], [5.897, 6.225, 22.552], [0.331, 0.973, 24.362], [0.33, 7.975, 24.364], [10.223, 1.181, 17.623], [9.207, 2.188, 15.055], [10.435, 2.753, 20.41], [0.769, 0.923, 20.918], [3.737, 1.814, 14.231], [3.177, 9.724, 22.353], [5.578, 7.972, 24.367], [0.092, 7.989, 20.514], [9.682, 2.723, 23.942], [1.213, 1.537, 16.338], [1.764, 4.478, 22.84], [6.081, 2.642, 18.846], [5.062, 0.504, 16.004], [6.501, 4.33, 20.812], [1.767, 0.976, 22.839], [0.646, 6.227, 22.549], [6.629, 1.09, 20.836], [7.017, 0.974, 22.847], [5.636, -0.549, 18.785], [1.402, 7.852, 16.776], [6.855, 7.896, 19.038], [9.984, 5.972, 20.355], [5.902, 2.725, 22.555], [9.034, 4.164, 19.848], [1.766, 7.976, 22.838], [0.651, 9.725, 22.548], [0.328, 4.475, 24.365], [5.575, 4.475, 24.368], [3.205, 9.377, 18.432], [7.183, 0.89, 18.974], [9.68, 6.224, 23.942], [8.428, 9.718, 22.361], [9.099, 1.208, 19.608], [8.958, 4.877, 15.355], [3.879, 4.327, 20.233], [9.92, -0.595, 20.455], [3.175, 2.726, 22.358], [9.685, 9.722, 23.941], [8.388, 4.476, 24.315], [8.391, 0.976, 24.316], [1.545, 8.003, 18.779], [3.135, 4.48, 24.311], [0.353, 6.28, 18.614], [8.452, 2.711, 17.526], [7.015, 7.974, 22.845], [3.17, 6.233, 22.356], [0.649, 2.726, 22.549], [3.138, 0.977, 24.31], [4.427, 6.226, 23.94], [5.578, 0.974, 24.368], [4.065, 6.27, 20.152], [0.894, 4.526, 20.83], [8.388, 7.973, 24.318], [7.215, 4.509, 18.99], [2.263, 2.74, 15.393], [0.347, -0.602, 18.615], [2.031, 9.854, 14.958], [0.741, 6.93, 14.538], [6.337, 2.627, 15.02], [0.29, 5.268, 13.184], [7.668, 8.197, 12.65], [6.68, 4.617, 16.918], [2.256, 8.045, 15.037], [4.493, 5.405, 16.782], [3.912, 10.351, 11.476], [3.401, 3.487, 16.616], [10.275, 6.31, 16.458], [5.67, 6.07, 18.77], [2.701, 8.015, 20.574], [7.623, 10.013, 13.092], [1.281, 4.234, 14.98], [3.964, 7.815, 15.941], [7.886, 3.462, 15.89], [8.965, 7.916, 16.828], [8.276, 0.031, 17.271], [6.517, 8.474, 17.008], [2.411, 0.209, 12.952], [8.056, 9.306, 19.727]]}, "notes_on_the_results": {"known_limit": "Where our DFT code holds a lanthanide's 4f shell in the core, it uses pslibrary's PAW files with an added f projector. That projector was set by agreement with VASP, so a repeat in VASP isn't wholly independent. "}, "run_times": ["melt and quench of 2 cells with the learned potential PET-MAD, 64 runs (168 atoms): 2,017 to 6,355 s each on 4 vCPUs (AMD EPYC, Intel Xeon).", "r²SCAN relaxation in our DFT code, 128 runs (168 atoms): 111 to 1,017 s each on 16 vCPUs (AMD EPYC, Intel Xeon).", "HSE06 single point in our DFT code, 4 runs (168 atoms): 610 to 1,222 s each on 16 vCPUs (AMD EPYC, Intel Xeon)."]}